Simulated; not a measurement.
{"formula": "SrTeO4", "space_group": "C2/c", "property": "relaxed structure and formation energy", "method": {"name": "r²SCAN", "program": "our DFT code", "known_error": "On oxides and halides in our tests, it missed measured formation enthalpies by 0.07 eV per atom and volumes by 1% on average. Its competing phases and elements may have used any of our builds. Put on one zero, their energies agreed within 0.13 meV per atom in nine of ten, but about one magnetic run in fifty ended in another state."}, "notes": ["A learned potential took the relaxation's first steps, and DFT finished it. No distortion of lower symmetry was looked for, except any that an order of spins or orbitals brings, so the crystal may be unstable against one.", "The values with spin–orbit coupling rest on a further run, with no atom moved. All the others leave it out. In our tests on six compounds, our DFT code and VASP differed by 0.01 eV per atom on average in the coupling's effect on the formation energy.", "The hull is built from a list of measured and predicted phases of these elements, in the same method. Most of those were relaxed by a learned potential and then loosely by DFT, which in a few left the potential's cell as it was.", "A label such as O1 counts that element's sites, in the structure's order.", "The formation energy is relative to fcc Sr (ferromagnetic in r²SCAN, unlike the real metal; the moments lower that metal by about 8 meV per Sr atom), trigonal Te and O₂ molecules.", "The gap in r²SCAN is typically 20 to 30% too narrow, by our tests."], "values": {"formation_energy_eV_per_atom": -1.882, "energy_above_hull_meV_per_atom": 80, "cohesive_energy_eV_per_atom": 4.45, "band_gap_eV": 2.29, "gap_is_direct": false, "least_direct_gap_eV": 2.33, "density_g_per_cm3": 5.39, "volume_Å3_per_atom": 14.33, "magnetic_order": "none", "formation_energy_with_spin_orbit_eV_per_atom": -1.871, "band_gap_with_spin_orbit_eV": 2.29, "least_direct_gap_with_spin_orbit_eV": 2.33, "dimensions_of_bonding": 3, "is_polar": false, "nearest_neighbours_Å": {"Te–O": 1.84, "Sr–O": 2.42}, "neighbours": {"Sr": "8 O (6 at 2.42 to 2.65 and 2 at 3.03 Å)", "Te": "6 O (2 at 1.84, 2 at 1.96 and 2 at 2.12 Å) [TeO₆ octahedron, uneven bonds, angles 77 to 106°]", "O1": "1 Te at 1.84 Å and 2 Sr at 2.42 and 2.52 Å", "O2": "2 Te at 1.96 and 2.12 Å (103° apart) and 2 Sr at 2.65 and 3.03 Å"}, "shortest_distances_of_other_pairs_Å": {"Sr–Sr": 3.82}, "lowest_mixture_of_other_formulas": [{"formula": "Sr3Te2O9", "space_group": "P6_3/mmc", "share_of_atoms": 0.778, "formation_energy_eV_per_atom": -2.113, "structure_is_by_analogy": true}, {"formula": "TeO3", "space_group": "R-3c", "share_of_atoms": 0.222, "formation_energy_eV_per_atom": -0.932, "structure_is_from": "the Materials Project"}], "energy_above_that_mixture_meV_per_atom": -31}, "measured": ["Measured on SrTeO4 (Pbcn): volume 15.40 Å³/atom (295 K, diffraction)."], "structure": {"cell": {"a": 7.354, "b": 11.377, "c": 4.992, "beta": 124.59}, "sites": [["Sr", "4e", 0, 0.1489, 0.25], ["Te", "4e", 0, 0.587, 0.25], ["O", "8f", 0.1561, 0.3039, 0.6868], ["O", "8f", 0.1932, 0.4603, 0.2066]], "relaxed_in": "r²SCAN", "before_relaxation": {"source": "a calculated one from the Alexandria database", "space_group": "C2/c", "cell": {"a": 7.429, "b": 11.598, "c": 5.051, "beta": 124.61}, "sites": [["Sr", "4e", 0, 0.1508, 0.25], ["Te", "4e", 0, 0.5864, 0.25], ["O", "8f", 0.1559, 0.3047, 0.6859], ["O", "8f", 0.1954, 0.4608, 0.2078]]}}, "notes_on_the_results": {"notes": ["Through its 8 O, Sr shares edges with 4 Sr and 4 Te, and corners with 4 Te. Through its 6 O, Te shares edges with 4 Sr and 2 Te, and corners with 4 Sr.", "The crystal lies 80 meV per atom above another structure of this formula, a measured one (COD 2020520) in space group Pbcn. That structure has a formation energy of −1.962 eV per atom and 15.5 Å³ per atom, and is listed with 24 atoms in its primitive cell. On its own mesh of k-points, that structure's gap is 3.2 eV in r²SCAN.", "No moments survive from a start with parallel spins.", "The band gap is indirect, from a point near k = (0, 1, 0.15) to Γ. The least direct gap lies at Γ. Here k is in the reciprocal axes of the conventional cell."]}, "run_times": {"relaxation_and_ground_state": ["The learned potential PET-MAD, first guess at the structure, which DFT may not use (12 atoms): 11 s on 4 vCPUs (AMD EPYC).", "Our DFT code, r²SCAN single point, 3 runs (12 atoms): from 7 s (36 k-points) to 17 s (240 k-points) on 4 vCPUs (Intel Xeon), summing to 34 s.", "Our DFT code, r²SCAN relaxation (12 atoms, 48 k-points, 7 steps): 16 s on 4 vCPUs (Intel Xeon).", "Our DFT code, r²SCAN single point with band energies (12 atoms, 48 k-points, bands at 119 k-points): 5 s on 16 vCPUs (AMD EPYC).", "Our DFT code, r²SCAN single point with band energies (12 atoms, 48 k-points, bands at 15 k-points): 9 s on 4 vCPUs (Intel Xeon).", "Our DFT code, r²SCAN+SOC single point with band energies (12 atoms, 36 k-points, bands at 12 k-points): 5 s on 16 vCPUs (AMD EPYC).", "Together these used 7.3 vCPU-minutes."]}}